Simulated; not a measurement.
{"property": "capture of carriers at a defect's level", "host": "4H-SiC", "formula": "SiC", "space_group": "P6_3mc", "defect": "Rh on a site of Si", "symbol": "Rh_Si", "level": "(-1/-2)", "lies_on": "the hexagonal site of Si", "series": ["Capture at the levels of Rh_Si in 4H-SiC", "Capture at the (-1/-2) level of Rh_Si in 4H-SiC, alone and with a neighbouring defect", "Capture at the (-1/-2) level of defects on a site of Si in 4H-SiC", "Capture at the (-1/-2) level of Rh on a group-IV site, in several hosts"], "method": "Every value is calculated by DFT, and not measured, in our plane-wave PAW DFT code. Each is under its method's name: the screened hybrid HSE06; DD-r²SCAN, which is r²SCAN with a share of 1/ε∞ = 0.151 of unscreened exact exchange; the middle-range hybrid HISS; or plain r²SCAN, whose gap is too narrow. The cell has 160 sites, on r²SCAN's lattice, with a shifted 2×2×2 k-mesh and smooth cutoffs centred on 390 eV (HSE06 and HISS) and 450 eV (DD-r²SCAN and r²SCAN). Each charge's start came from a search of many sites, shapes and spins in r²SCAN and HSE06. HSE06 relaxed those starts. To find two states that a downhill path joins, one charge's structure is then given the other charge and relaxed. Each method relaxed both states at those spins, and followed each along the line through the minima, with closed shells kept unpolarised. Lower electronic states were searched for at both minima's structures, and not at the other points. The points take a looser SCF tolerance than the default, which moved a test's energy by under 0.2 meV. Where the carrier leaves its orbital on the defect, the difference of the two curves is extended as a straight line. Levels have Kumagai and Oba's correction (Phys. Rev. B 89, 195205), and count from that method's own band edges. The ions beyond the cell are added, as a second vibration that a point charge displaces, to the relaxation energies, Huang–Rhys factors, light, barriers and cross-sections. Cross-sections follow Alkauskas, Yan and Van de Walle (Phys. Rev. B 90, 075202), on each method's anharmonic curves. All take HSE06's electron–phonon coupling with the bands within 26 meV of the edge, uncorrected for the cell's charge, and a point charge's Sommerfeld factor at HSE06's harmonic mean mass. That analysis is by our own code. There is no spin–orbit coupling, dispersion term, vibrational entropy or narrowing of the gap by vibrations.", "lab_check": {"result": "This kind missed most of the marks that were set before it was compared with measurements. Only its levels passed. The figures are HSE06's, mostly for Si, Ge and GaN, and no gate oxide or silicon nitride was checked.", "levels": "Passed in HSE06 and DD-r²SCAN, and missed in the other two. 55 of 57 were found, and missed by 0.13 eV on average (10% of the gap), and by up to 0.67. DD-r²SCAN's missed by 0.13, HISS's by 0.18 and r²SCAN's by 0.28. Differences within a host missed by 0.14 eV, which is 90% of their mean size, though those over 0.2 eV had the right sign in 93% of pairs. The only three in oxides (Ga₂O₃ and ZnO) were all about 0.4 eV too shallow (34 to 71% of their depth). HSE06's gaps of GaN and AlN are 8% too narrow, and the other hybrids' 5 to 16% too wide. Oxides' gaps may be further off.", "relaxation_energies": "Missed. 20 were too large by 0.17 eV on average (53% of the measured mean), as an offset and not a factor, and the other hybrids' were larger still. In GaN about 0.07 eV of that comes from how the measured ones are defined. Changes within a host were good to 28%, and those over 0.1 eV had the right sign in 96% of pairs. Ten phonon energies were 37% too low, largely as they leave out the ions beyond the cell.", "light": "Missed. All 16 energies were too low, by 0.45 eV on average (17%; DD-r²SCAN's missed by 12% and HISS's by 11%) and by up to 1.3 in ZnO, though changes over 0.2 eV within a host all had the right sign. Ten widths in GaN were within 11% on average, but their order was unreliable.", "cross_sections": "Missed badly. 30 of 44 got a value. The 16 that release under three times their relaxation energy were off by a median factor of 10, and by up to 10⁵. The other 14 were off by a median factor of about 6,000, and by up to 10¹⁰ or more, nearly all too low, as were all 7 at attractive centres.", "barriers": "Missed. The cross-sections' own had a value for only 11, which missed by 0.02 eV on average, or as much as their size. Of the 16 classical barriers on the curves, 8 were under 0.1 eV, and the rest were 0.12 to 2.3 eV. So a high barrier or a small cross-section here doesn't show that the real capture is slow."}, "known_error": "A random sample, of 69 levels of 25 defects, was repeated in HSE06 in a cell about twice as large, at one k-point. In gaps over 2 eV the levels moved by 0.3% of the gap on average, the relaxation energies by 1.5% of their mean and the barriers by 5% of theirs. In narrower gaps those were 1.3%, 7% and 27%, the last mostly in a few cases. Cross-sections typically moved under twofold, but at worst by over 10⁵ (in Ge). By the later, fuller set of those repeats, about one in nine distances between the minima, and one in seven Huang–Rhys factors, moved by 10% or more. Searching 26 crossings in all coordinates changed their barriers by about 20% of their mean, and lowered 5 by over 0.1 eV. In a small cell, VASP's HSE06 repeated 172 sums of the two relaxation energies to 0.3% of their mean in the wider gaps, and to 0.5% in the narrower. In one more it ended in another electronic state, and was 55% higher. A barrier that rests on an extended curve is rough. Searching 47 defects again, with three times the random moves, found a state that was over 0.1 eV lower at 5 of their 154 stable charges (3%), all in oxides.", "definitions": "Q is the mass-weighted distance along the straight line from the higher charge's minimum (x = 0) to the lower's (x = 1). A charge's relaxation energy is its energy at the other's structure above its own minimum. Its phonon energy is from the cell's curvature along Q about that minimum, and its Huang–Rhys factor counts the phonons in its relaxation. A barrier on the curves is the least classical energy at which the two states meet, with the carrier at its band's edge. Tunnelling or a crossing off the line can make a real activation energy far lower, and a repulsive centre's field adds to it. Marcus's is (released − λ)²/4λ, for the mean relaxation energy λ, where the two are within twofold. A capture is inverted if it releases more than the final charge's relaxation energy. Light's energies are vertical ones, between the level and that band's edge. They're given where they lie in the gap and both charges keep the carrier on the defect, and don't show that it glows. A width is at half height, for a Gaussian. It takes one vibration along the line for all those in the cell, and so is narrower than they would give wherever soft and stiff ones both take part. A cross-section is for direct capture by many phonons alone, into one final structure, and is the coefficient over √(3kT/m), with the density-of-states mass. It leaves out capture through excited or hydrogen-like states, other vibrations, Auger capture and light, so a real one can be far larger. The carrier is taken to be in its band, though many oxides trap holes by themselves. A host's atom between the sites, with an empty site beside it, has sometimes just swung aside by about 1 Å, with its bonds whole. A small v is a vacancy.", "band_gap_eV": {"HSE06": 3.14, "DD-r²SCAN": 3.5, "HISS": 3.68, "r²SCAN": 2.61}, "level_above_valence_band_eV": {"HSE06": 2.65, "DD-r²SCAN": 2.77, "HISS": 2.87, "r²SCAN": 2.32}, "distance_between_the_minima_u½Å": {"HSE06": 0.65, "DD-r²SCAN": 0.6, "HISS": 0.64, "r²SCAN": 0.59}, "longest_move_of_an_atom_Å": {"HSE06": 0.08, "DD-r²SCAN": 0.08, "HISS": 0.09, "r²SCAN": 0.07}, "part_of_each_relaxation_energy_from_ions_beyond_the_cell_eV": 0.09, "states": [{"charge": -1, "net_spin_μB": 2, "structure_in_HSE06": "One Rh lies on a 4-fold site of Si, with 4 C at 2.01 to 2.08 Å.", "relaxation_energy_eV": {"HSE06": 0.3, "DD-r²SCAN": 0.31, "HISS": 0.35, "r²SCAN": 0.27}, "phonon_energy_meV": {"HSE06": 65, "DD-r²SCAN": 72, "HISS": 73, "r²SCAN": 66}, "Huang_Rhys_factor": {"HSE06": 4.0, "DD-r²SCAN": 3.8, "HISS": 4.3, "r²SCAN": 3.5}}, {"charge": -2, "net_spin_μB": 3, "structure_in_HSE06": "One Rh lies on a 4-fold site of Si, with 4 C at 2.07 to 2.09 Å.", "relaxation_energy_eV": {"HSE06": 0.31, "DD-r²SCAN": 0.32, "HISS": 0.36, "r²SCAN": 0.28}, "phonon_energy_meV": {"HSE06": 67, "DD-r²SCAN": 73, "HISS": 74, "r²SCAN": 68}, "Huang_Rhys_factor": {"HSE06": 4.1, "DD-r²SCAN": 3.9, "HISS": 4.4, "r²SCAN": 3.5}}], "electron_capture": {"reaction": "Rh_Si(-1) + e⁻ → Rh_Si(-2)", "centre": "repulsive", "energy_released_eV": {"HSE06": 0.49, "DD-r²SCAN": 0.73, "HISS": 0.81, "r²SCAN": 0.29}, "barrier_on_the_curves_eV": {"HSE06": 0.03, "r²SCAN": 0.0}, "Marcus's_barrier_eV": {"HSE06": 0.03, "DD-r²SCAN": 0.14, "HISS": 0.15, "r²SCAN": 0.0}, "emitted_light_eV": {"HSE06": 0.18, "DD-r²SCAN": 0.41, "HISS": 0.45}, "absorbed_light_that_frees_the_carrier_eV": {"HSE06": 0.79, "DD-r²SCAN": 1.04, "HISS": 1.16, "r²SCAN": 0.56}, "direct_multiphonon_cross_section_at_300_K_cm²": {"HSE06": 2.7e-17, "DD-r²SCAN": 5.8e-18, "HISS": 5.3e-18, "r²SCAN": 3.2e-17}, "its_range_among_the_hybrids_in_decades": 0.7, "in_HSE06": {"coupling_eV_per_u½Å": 0.057, "coupling_taken_at": "Rh_Si(-2)", "Sommerfeld_factor_at_300_K": 0.014, "coefficient_at_300_K_cm³_per_s": 5.4e-10, "cross_section_cm²": {"150 K": 7.6e-18, "450 K": 4.9e-17}, "its_activation_energy_near_300_K_eV": 0.04}}, "hole_capture": {"reaction": "Rh_Si(-2) + h⁺ → Rh_Si(-1)", "centre": "attractive", "energy_released_eV": {"HSE06": 2.65, "DD-r²SCAN": 2.77, "HISS": 2.87, "r²SCAN": 2.32}, "barrier_rests_on_an_extended_curve_in": "HSE06, DD-r²SCAN, HISS and r²SCAN", "barrier_on_the_curves_eV": {"HSE06": "over 2.5", "DD-r²SCAN": "over 2.5", "HISS": "over 2.5", "r²SCAN": "over 2.5"}, "Marcus's_barrier_eV": {"HSE06": "over 2.5", "DD-r²SCAN": "over 2.5", "HISS": "over 2.5", "r²SCAN": "over 2.5"}, "emitted_light_eV": {"HSE06": 2.35, "DD-r²SCAN": 2.46, "HISS": 2.52, "r²SCAN": 2.05}, "its_width_at_0_K_eV": {"HSE06": 0.34, "DD-r²SCAN": 0.38, "HISS": 0.4, "r²SCAN": 0.34}, "absorbed_light_that_frees_the_carrier_eV": {"HSE06": 2.96, "DD-r²SCAN": 3.09, "HISS": 3.23, "r²SCAN": 2.6}, "doubts_on_the_cross_section": "In HSE06 the capture releases over three times its relaxation energy, where one vibration gives far too little, and other routes usually take over. An attractive centre often captures much faster through its hydrogen-like states.", "direct_multiphonon_cross_section_at_300_K_cm²": {"HSE06": "under 1e-24", "DD-r²SCAN": "under 1e-24", "HISS": "under 1e-24", "r²SCAN": "under 1e-24"}, "in_HSE06": {"coupling_eV_per_u½Å": 0.018, "coupling_taken_at": "Rh_Si(-1)", "Sommerfeld_factor_at_300_K": 27.0}}, "agreement_between_methods": {"the_level_lies": {"in the gap's upper half": "HSE06, DD-r²SCAN, HISS and r²SCAN"}, "the_lower_barrier_on_the_curves_is": {"the electron's": "HSE06, DD-r²SCAN, HISS and r²SCAN"}, "the_electron's_capture_is": {"inverted": "HSE06, DD-r²SCAN, HISS and r²SCAN"}, "the_hole's_capture_is": {"inverted": "HSE06, DD-r²SCAN, HISS and r²SCAN"}, "range_of_λ_among_the_hybrids_as_percent_of_its_mean": 15}, "atoms_in_HSE06": {"orbital_that_takes_the_carrier": "By Löwdin's projections at x = 0.5 and one k-point, which can make like atoms differ, it has 36% on Rh1 (mostly d), 18% on C1 (mostly p) and 10% on C2 (mostly p), and 3% on the half of the atoms that is furthest from the defect.", "bonds_and_near_distances_that_change_most_Å_from_-1_to_-2": ["C1–Rh1 2.007 → 2.071", "Si3–C1 1.873 → 1.820", "Si1–C2 1.869 → 1.820", "C2–Rh1 2.026 → 2.071", "Si4–C1 1.863 → 1.820", "Si2–C3 1.857 → 1.820"], "columns": "atom | place at x = 0, in Å from the defect's middle | move to x = 1, in Å | moments at x = 0 and 1, in μB | Bader charges likewise", "nearest_atoms": ["Rh1 | 0.00 0.00 0.00 | -0.01 0.00 0.01 | 0.90 1.43 | 0.45 0.37", "C1 | -1.64 0.93 -0.69 | -0.06 0.04 0.01 | 0.06 0.14 | -2.34 -2.56", "C2 | -0.05 -1.91 -0.67 | 0.04 -0.04 -0.01 | 0.10 0.14 | -2.41 -2.56", "C3 | 1.65 1.00 -0.67 | 0.04 -0.02 -0.01 | 0.12 0.14 | -2.46 -2.55", "C4 | 0.01 -0.01 2.08 | -0.02 0.01 0.02 | 0.13 0.12 | -2.50 -2.56", "Si1 | 1.51 -2.67 0.02 | 0.00 0.01 -0.01 | 0.02 0.05 | 2.84 2.86", "Si2 | 3.07 0.03 0.02 | -0.01 -0.01 -0.01 | 0.02 0.05 | 2.84 2.85", "Si3 | -1.54 2.66 0.01 | -0.01 -0.01 0.00 | 0.02 0.05 | 2.84 2.86", "Si4 | -3.09 -0.01 0.01 | 0.00 0.02 0.00 | 0.03 0.05 | 2.85 2.85"]}, "curves_in_HSE06": {"columns": "x | Q in u½Å | the cell's energy in eV above its own minimum, of Rh_Si(-1) | of Rh_Si(-2). Brackets mark a point that the curve leaves out, as one charge's electrons are changing their state there or before it, and a dash one that wasn't obtained.", "points": ["-3.48 | -2.26 | 2.600 | –", "-2.55 | -1.66 | 1.400 | (2.597)", "-1.67 | -1.08 | 0.599 | 1.534", "-0.80 | -0.52 | 0.140 | 0.715", "0.00 | 0.00 | 0.000 | 0.223", "0.25 | 0.16 | 0.014 | 0.126", "0.50 | 0.32 | 0.054 | 0.056", "0.75 | 0.49 | 0.122 | 0.014", "1.00 | 0.65 | 0.214 | 0.000", "1.79 | 1.16 | (0.573) | 0.142", "2.61 | 1.70 | – | 0.605", "3.45 | 2.24 | – | 1.405", "4.31 | 2.80 | – | 2.605"]}, "host_crystal": {"primitive_cell_Å": ["3.0779 0.0000 0.0000", "-1.5390 2.6655 0.0000", "0.0000 0.0000 10.0772"], "supercell_matrix": [[0, 4, 0], [2, -1, -1], [-5, -2, 0]], "nearest_image_Å": 12.3, "means_over_directions_in_r²SCAN": {"optical_permittivity": 6.64, "static_permittivity": 10.0, "mean_longitudinal_optical_phonon_meV": 121}, "masses_of_one_band_and_valley_in_HSE06": {"electron": {"density_of_states": 0.35, "harmonic_mean": 0.34}, "hole": {"density_of_states": 1.6, "harmonic_mean": 0.68}}}, "run_times": ["HSE06 relaxation and search for lower electronic states in our DFT code, 3 runs (160 atoms): 34 to 43 s each on one H200.", "HSE06 in our DFT code: both charges' relaxations, the points of both curves, and the searches for lower electronic states (160 atoms): 237 s on one H200.", "HSE06 relaxation of the perfect supercell, and band edges in the primitive cell, in our DFT code (160 atoms): 12 s on one H200.", "HSE06 electron–phonon couplings with the band edges in our DFT code (160 atoms): 116 s on one H200.", "DD-r²SCAN in our DFT code: both charges' relaxations, the points of both curves, and the searches for lower electronic states (160 atoms): 367 s on one H200.", "DD-r²SCAN relaxation of the perfect supercell, and band edges in the primitive cell, in our DFT code (160 atoms): 13 s on one H200.", "HISS in our DFT code: both charges' relaxations, the points of both curves, and the searches for lower electronic states (160 atoms): 314 s on one H200.", "HISS relaxation of the perfect supercell, and band edges in the primitive cell, in our DFT code (160 atoms): 33 s on one H200.", "r²SCAN in our DFT code: both charges' relaxations, the points of both curves, and the searches for lower electronic states (160 atoms): 1,910 s on 32 vCPUs (Intel Xeon).", "r²SCAN relaxation of the perfect supercell, and band edges in the primitive cell, in our DFT code (160 atoms): 23 s on 32 vCPUs (AMD EPYC)."]}